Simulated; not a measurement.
{"formula": "MgH2", "space_group": "P4_2/mnm", "property": "band gap under pressure", "method": {"name": "r²SCAN, from cells of slightly less and more volume with the shape and atoms relaxed, at 0 K", "program": "dft", "known_error": "In our tests of r²SCAN on nine mostly stiff crystals without moments, the gap's dE/d ln V was on average 1.0 eV from the measured one and its dE/dP 7 meV per GPa, though a soft crystal's error per GPa can be many times that."}, "notes": ["The remaining notes are on the crystal's structure and ground state.", "The gap in r²SCAN is typically 20 to 30% too narrow, by our tests."], "caution": "Some of these results are doubtful; see the notes after them.", "structure": {"cell": {"a": 4.485, "c": 2.996}, "sites": [["Mg", "2a", 0, 0, 0], ["H", "4f", 0.3047, 0.3047, 0]], "relaxed_in": "r²SCAN", "starting_structure": "a measured one from the Crystallography Open Database"}, "values": {"gap_slope_with_pressure_meV_per_GPa": 11.2, "gap_slope_with_log_volume_eV": -0.58, "least_direct_gap_slope_with_log_volume_eV": -2.93, "hydrostatic_bulk_modulus_GPa": 51.6}, "measured": ["The measured bulk modulus is 43 ± 2 GPa, at room temperature (quoted by Yartys et al., arXiv:2005.03410, 2020).", "Crystals usually soften as they warm, so a modulus that is measured at room temperature tends to lie below the true one at 0 K.", "Measured: bulk modulus 45 GPa (TiO2 type)."], "ground_state": {"method": "r²SCAN", "program": "dft", "energy_above_hull_meV_per_atom": 0, "band_gap_eV": 4.38, "magnetic_order": "none"}, "notes_on_the_results": {"notes": ["With 2% less and more volume (steps of 0.02 in ln V), and the shape and atoms relaxed, the pressure changes by +1.07 and −1.00 GPa, which is a bulk modulus of 51.6 GPa. Each 1% of volume changes a by 0.40% and c by 0.20%.", "The r²SCAN gap changes by +11 meV when squeezed and by −12 meV when stretched, so dE/d ln V is −0.58 eV and dE/dP is 11.2 meV per GPa.", "The least direct gap changes by +58 meV when squeezed and by −59 meV when stretched, so its dE/d ln V is −2.93 eV and its dE/dP is 56.7 meV per GPa.", "A slope of under 1 eV in the volume is within the method's error, so even its sign is unsure."]}, "run_times": {"this_property": ["r²SCAN relaxation in a fixed cell, 5 runs (6 atoms, 576 k-points): from 5 s (1 step) to 9 s (3 steps) on 4 vCPUs (AMD EPYC), summing to 33 s.", "r²SCAN single point with band energies, 3 runs (6 atoms, 144 k-points, bands at 65 k-points): 6 s each on 4 vCPUs (AMD EPYC), summing to 18 s.", "Together these used 3.4 vCPU-minutes."]}}